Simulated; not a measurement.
{"formula": "NaGe2O2(AsO4)", "space_group": "C2/c", "property": "spin–orbit splittings at the band edges", "method": {"name": "r²SCAN with spin–orbit coupling", "program": "dft", "known_error": "In our tests on 11 semiconductors with no atom heavier than tellurium, r²SCAN's split-off energies were typically 5% under the measured ones (in Carrier and Wei, arXiv:cond-mat/0403409), while its gaps are usually too narrow, and its spin splittings have had only one test against measurement (Sakano et al., arXiv:1205.3005)."}, "notes": ["The bands, and so the gap, were made self-consistent with spin–orbit coupling, with no atom moved.", "The crystal has an inversion, which with time reversal keeps every level twofold, so no band's spins are split.", "Coordinates of k are in the reciprocal axes of the conventional cell.", "The remaining notes are on the crystal's structure and ground state.", "The gap in r²SCAN is typically 20 to 30% too narrow, by our tests."], "structure": {"cell": {"a": 10.461, "b": 9.106, "c": 5.613, "beta": 107.13}, "sites": [["Na", "4e", 0, 0.0972, 0.25], ["Ge", "8f", 0.2222, 0.4013, 0.2178], ["As", "4e", 0, 0.7354, 0.25], ["O", "8f", 0.1016, 0.1242, 0.6625], ["O", "8f", 0.1315, 0.2453, 0.1045], ["O", "8f", 0.1826, 0.4594, 0.4886]], "relaxed_in": "r²SCAN", "starting_structure": "a calculated one from the Alexandria database"}, "values": {"r²SCAN_gap_without_the_coupling_eV": 3.69, "r²SCAN_gap_with_the_coupling_eV": 3.68, "valence_top_at": "near k = (0.65, 0.02, 0.15)", "conduction_bottom_at": "zone-boundary point k = (1, 0, 0)", "valence_spin_splitting_meV": 0, "valence_spin_splitting_coefficient_α_eV_Å": 0, "conduction_spin_splitting_meV": 0, "conduction_spin_splitting_coefficient_α_eV_Å": 0}, "ground_state": {"method": "r²SCAN", "program": "dft", "energy_above_hull_meV_per_atom": 51, "magnetic_order": "none"}, "notes_on_the_results": {"notes": ["Without the coupling, neither edge is a threefold level that lies clear of the other bands, so no split-off energy is given."]}, "run_times": {"this_property": ["r²SCAN+SOC single point with band energies (20 atoms, 36 k-points, with a search for the band edges over many further k-points): 20 s on 16 vCPUs (Intel Xeon)."]}}